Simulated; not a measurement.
{"formula": "NbIrZn2", "space_group": "F-43m", "property": "elastic stiffness", "method": {"name": "r²SCAN, from the stresses under strains of about 1% with the atoms relaxed, at 0 K", "program": "dft", "known_error": "In our tests of r²SCAN on semiconductors and insulators without moments, the bulk modulus was typically 6% from the measured one (167 crystals), and the shear modulus 4%, mostly too high (57). The strained cells have tetrahedra with Blöchl's correction."}, "notes": ["The constants are the independent ones, in Voigt's notation.", "The first three moduli are a polycrystal's, as Hill's means of Reuss's and Voigt's bounds, and they give the sound speeds and the Debye temperature. The hydrostatic bulk modulus is a single crystal's, in the limit of zero pressure. The minimum conductivity is Cahill's estimate of what vibrations alone would carry in the same solid fully disordered, at high temperature, and isn't the crystal's.", "An elastically stable crystal can still have unstable vibrations.", "The values leave out spin–orbit coupling.", "The remaining notes are on the crystal's structure and ground state.", "In an intermetallic compound, boride, carbide or silicide of a transition metal, the gap in r²SCAN can be too wide as well as too narrow."], "caution": "Some of these results are doubtful; see the notes after them.", "values": {"bulk_modulus_GPa": 197, "shear_modulus_GPa": 34.4, "young_modulus_GPa": 97.6, "poisson_ratio": 0.42, "elastically_stable": true, "elastic_constants_GPa": {"C11": 202, "C12": 194, "C44": 96.3}, "density_g_per_cm3": 11.7, "hydrostatic_bulk_modulus_GPa": 197, "bulk_modulus_bounds_GPa": [197, 197], "shear_modulus_bounds_GPa": [9.5, 59.4], "universal_anisotropy_index": 26, "bulk_over_shear_modulus": 5.72, "young_moduli_along_x_y_z_GPa": [11.9, 11.9, 11.9], "linear_compressibilities_along_x_y_z_per_TPa": [1.69, 1.69, 1.69], "longitudinal_sound_speed_km_per_s": 4.56, "transverse_sound_speed_km_per_s": 1.72, "mean_sound_speed_km_per_s": 1.95, "debye_temperature_K": 236, "minimum_lattice_thermal_conductivity_W_per_m_K": 0.74}, "structure": {"cell": {"a": 6.189}, "sites": [["Nb", "4a", 0, 0, 0], ["Ir", "4c", 0.25, 0.25, 0.25], ["Zn", "4b", 0.5, 0.5, 0.5], ["Zn", "4d", 0.75, 0.75, 0.75]], "relaxed_in": "r²SCAN", "starting_structure": "a calculated one from the Open Quantum Materials Database"}, "ground_state": {"method": "r²SCAN", "program": "dft", "energy_above_hull_meV_per_atom": 21, "magnetic_order": "none"}, "notes_on_the_results": {"notes": ["The crystal is so anisotropic that its polycrystal's shear modulus, and what follows from that, is only a rough guide."]}, "run_times": {"this_property": ["r²SCAN relaxation in a fixed cell for the elastic constants, 2 runs (4 atoms, 17×17×17 k-mesh, 5 steps): 19 to 20 s each on 16 vCPUs (AMD EPYC)."]}}